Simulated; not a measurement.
{"material": "amorphous Ge₄₃Si₂₀Se₃₇", "nominal_atomic_percent": {"Ge": 43.0, "Se": 37.0, "Si": 20.0}, "how_its_cells_were_made": "A learned potential (a NEP) cooled 6 melts of about 100 atoms (starting temperature 1200 K) at 0.7 K/ps, under 0.3 GPa, and another, PET-MAD, annealed them. VASP, in r²SCAN+rVV10 without spin, then relaxed each glass's atoms and volume at 0 K. The melts were cooled under a load, which was chosen to bring six trial glasses near their measured densities. So fast a quench leaves more disorder than a real glass has, and the composition may really crystallise or unmix.", "cell": "Number 4 of 6. One cell's values scatter about the glass's.", "atoms_in_the_cell": {"Ge": 43, "Se": 37, "Si": 20}, "structure": {"method": "A learned potential's quench, last relaxed in r²SCAN+rVV10 by our DFT code.", "cubic_cell_side_angstrom": 13.726, "positions_angstrom": {"Ge": [[2.06, 2.47, 5.92], [3.39, 4.02, 8.98], [8.56, 1.2, 3.98], [8.45, 7.99, 3.43], [7.69, 12.62, 0.77], [10.48, 9.27, 3.96], [9.75, 11.32, 0.4], [12.06, 1.17, 4.48], [12.13, 8.72, 13.16], [10.15, 1.9, 0.59], [3.1, 0.52, 2.2], [1.07, 13.15, 3.64], [12.36, 10.52, 9.66], [6.33, 9.59, 12.4], [4.55, 1.22, 0.23], [11.1, 5.96, 1.83], [4.01, 11.11, 1.16], [5.37, 4.03, 3.25], [12.31, 7.84, 2.87], [6.09, 0.24, 7.46], [10.47, 4.71, 3.87], [3.0, 5.8, 10.7], [10.4, 11.4, 2.77], [8.3, 12.63, 3.16], [5.99, 8.21, 0.71], [9.74, 8.97, 13.52], [12.05, 0.35, 0.89], [12.3, 12.93, 3.03], [1.58, 6.41, 12.61], [9.14, 3.12, 2.49], [7.3, 6.1, 0.43], [7.82, 6.24, 11.77], [6.1, 5.12, 10.37], [4.04, 12.21, 3.37], [11.3, 3.02, 8.61], [2.96, 2.9, 12.7], [11.53, 12.47, 12.87], [12.89, 10.68, 12.01], [6.27, 12.38, 4.54], [12.47, 4.96, 0.07], [3.21, 2.69, 3.43], [12.57, 3.42, 3.54], [10.91, 3.49, 12.63]], "Se": [[2.42, 4.07, 1.42], [4.92, 13.35, 12.1], [1.34, 2.76, 8.7], [13.72, 4.1, 5.64], [6.68, 9.43, 2.69], [12.99, 8.04, 6.28], [4.73, 7.25, 9.64], [0.77, 10.26, 8.6], [5.96, 7.69, 6.41], [12.54, 5.18, 8.81], [8.86, 9.48, 9.65], [4.55, 2.15, 9.99], [1.95, 12.04, 0.32], [10.24, 10.03, 6.2], [3.55, 13.61, 7.2], [4.74, 4.11, 6.94], [3.54, 8.65, 1.03], [2.38, 6.92, 6.81], [1.5, 13.54, 10.42], [13.21, 9.5, 1.42], [9.04, 3.72, 9.36], [2.18, 11.2, 4.48], [9.35, 6.27, 6.87], [0.27, 0.55, 5.84], [7.2, 4.39, 4.94], [6.59, 11.63, 6.73], [0.8, 6.94, 3.31], [10.08, 1.28, 5.85], [8.53, 0.24, 11.05], [6.25, 1.14, 4.92], [0.34, 1.48, 0.36], [4.2, 10.77, 9.54], [12.04, 2.01, 10.96], [4.25, 6.17, 3.58], [11.29, 12.63, 8.98], [4.56, 4.94, 12.42], [6.86, 2.69, 13.15]], "Si": [[9.74, 4.98, 11.11], [2.07, 11.33, 10.16], [9.18, 7.2, 1.31], [8.31, 0.84, 13.28], [4.44, 9.05, 11.08], [7.1, 3.92, 1.43], [10.95, 8.52, 9.34], [8.34, 8.56, 11.66], [1.5, 10.62, 12.31], [2.81, 1.0, 9.02], [7.68, 6.64, 5.29], [4.34, 6.14, 5.87], [12.97, 6.71, 12.23], [10.81, 13.69, 10.96], [10.82, 8.01, 7.07], [0.6, 6.35, 5.46], [2.63, 8.59, 12.55], [0.16, 3.51, 1.42], [11.51, 6.42, 10.41], [5.8, 11.7, 13.37]]}}, "density": {"method": "The volume that VASP's r²SCAN+rVV10 gave after the learned potential's quench.", "known_error": "It was about 4% under the measured density in 32 chalcogenide glasses and films.", "g_per_cm3": 4.24}, "thermal_conductivity": {"method": "Calculated by the harmonic theory of Allen and Feldman, in r²SCAN+rVV10 without spin, by our plane-wave PAW DFT code. That relaxed the cell's atoms again at its volume, to 0.003 eV/Å, and found its force constants by perturbation theory, at 300 eV and Γ. They were interpolated to 4×4×4 wavevectors. The long-ranged forces of the Born charges are left out in this cell, and the levels there are smeared by 0.05 eV. A mode's diffusivity sums its couplings to the others by the heat flux, and we gave that sum's delta function a Gaussian's standard deviation of 0.53 meV, which is four spacings of the lower half of the modes. The modes have Bose–Einstein statistics, and the structure is frozen at every temperature. Anharmonicity, the long free paths of sound waves, any electrons' heat and a film's interfaces are left out.", "known_error": "It usually reads low, and it failed its check on changes. For about 35 chalcogenide glasses and films at room temperature, it gave a median of about 0.75 of the measured value, and 0.6 to 1.15 for eight in ten. Most bulk selenides read about 0.7, as did Ge₂Sb₂Te₅, the best-measured film, while one laboratory's films and two Te-rich glasses mostly read high. It followed the changes among bulk Ge–Ga–Se glasses, but among like tellurides it did worse than assuming none. Other temperatures are unchecked, and many such glasses soften or crystallise below 600 K.", "at_300_k_w_per_m_k": 0.216, "along_x_y_and_z_at_300_k_w_per_m_k": [0.246, 0.244, 0.159], "by_temperature_w_per_m_k": {"100 K": 0.182, "150 K": 0.201, "200 K": 0.209, "250 K": 0.214, "300 K": 0.216, "400 K": 0.219, "500 K": 0.22, "600 K": 0.221}, "notes_on_the_results": {"cautions": ["Its response to a field was very uneven, or off by over 10% by the program's estimate, so it was run again without the field."]}}, "run_times": ["r²SCAN+rVV10 relaxation, perturbation theory with a field and Allen–Feldman sums in our DFT code (100 atoms): 823 s on 16 vCPUs (AMD EPYC).", "r²SCAN+rVV10 relaxation, perturbation theory and Allen–Feldman sums in our DFT code (100 atoms): 538 s on 16 vCPUs (AMD EPYC)."]}